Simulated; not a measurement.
{"formula": "Ca2GeB2O7", "space_group": "P-42_1m", "property": "large polarons", "method": {"name": "r²SCAN, by Fröhlich's model and Feynman's solution of it, from the band masses, the Born charges and the vibrations at Γ", "program": "dft", "known_error": "In our tests on six simple semiconductors and halides, the electrons' coupling lay within 20% of the value that follows from measurements in five (listed by Devreese, arXiv:cond-mat/0004497) and was half of it in CuCl (whose measured phonon we took from memory), and holes, edges of d or f bands and compounds of Pb, Bi or Po weren't tested."}, "notes": ["Masses are in electron masses, at the polar phonons' energy from each band edge, and α is the Fröhlich coupling. The model leaves out short-range forces, which can trap a carrier whatever its α.", "The remaining notes are on the crystal's structure and ground state.", "The gap in r²SCAN is typically 20 to 30% too narrow, by our tests."], "caution": "Some of these results are doubtful; see the notes after them.", "structure": {"cell": {"a": 7.247, "c": 4.814}, "sites": [["Ca", "4e", 0.1595, 0.6595, 0.4907], ["Ge", "2a", 0, 0, 0], ["B", "4e", 0.3687, 0.8687, 0.0459], ["O", "2c", 0, 0.5, 0.838], ["O", "4e", 0.355, 0.855, 0.76], ["O", "8f", 0.0792, 0.1851, 0.7978]], "relaxed_in": "r²SCAN", "starting_structure": "a guess, made by putting other elements into another crystal's structure, and relaxing or resizing it with learned potentials"}, "values": {"electron_frohlich_coupling": 2.29, "electron_polaron_binding_meV": 184, "electron_polaron_mass_m_e": 0.93, "hole_frohlich_coupling": null, "hole_polaron_binding_meV": null, "hole_polaron_mass_m_e": null, "mean_longitudinal_polar_phonon_meV": 78}, "ground_state": {"method": "r²SCAN", "program": "dft", "energy_above_hull_meV_per_atom": 0, "magnetic_order": "none"}, "notes_on_the_results": {"notes": ["ε∞ is 3.12 and ε₀ is 9.74, and 1/ε∞ − 1/ε₀, as a mean over directions, is 0.217. The longitudinal polar modes that screen most lie between 36 and 153 meV. One mean stands for them only roughly.", "Electrons, at Γ: the conductivity mass is 0.58, and α uses ⟨√m⟩² = 0.60. Summed over the polar modes, α is 2.29, and with a mean phonon of 78 meV the length √(ħ/2mω) is 9.0 Å. The polaron is bound by 184 meV, and its mass is 0.93.", "Holes, at Z: the conductivity mass is 8.7, and α uses ⟨√m⟩² = 11. Summed over the polar modes, α is 9.87, and with a mean phonon of 79 meV the length √(ħ/2mω) is 2.1 Å. The polaron is bound by 1040 meV, and its mass is 6900. With the band's anisotropy, the coupling is taken to add to the polaron's mass as α = 14.99 would in a round band. By direction and band, the masses run from about 2.5 to 21 or more, so one mass stands for them only roughly. The polaron's binding and mass are unsure, since so strongly coupled a carrier may well trap itself and hop, which a large polaron's model doesn't describe. None of these numbers for the holes counts as a value, since in r²SCAN another valley at M, or a flat stretch of the band, lies within 0.05 eV of their edge, and the model leaves that out."]}, "run_times": {"this_property": ["r²SCAN DFPT Γ-point phonons, permittivity and Born charges with their ground state (24 atoms, 48 k-points, further k-points of its own for the field's response): 35 s on 16 vCPUs (AMD EPYC).", "r²SCAN single point with band energies, 2 runs (24 atoms, 48 k-points, bands at 49 k-points): 8 to 14 s each on 16 vCPUs (AMD EPYC).", "r²SCAN single point with band energies, 2 runs (24 atoms, 48 k-points, bands at 3 k-points): 15 to 18 s each on 4 vCPUs (Intel Xeon).", "Together these used 17 vCPU-minutes."]}}